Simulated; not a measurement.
{"formula": "SrCaCdBiAs", "space_group": "Cmc2_1", "property": "refractive index and optical absorption", "method": {"name": "r²SCAN with spin–orbit coupling, by independent particles, with the shift that would give HSE06's gap without the coupling, and without excitons, local fields or phonons", "program": "dft", "known_error": "In our tests it missed 15 measured gaps of compounds of Tl, Pb or Bi by 0.4 eV on average, mostly too low, and eight refractive indices were 4% too high."}, "notes": ["Each transition is smeared by 0.1 eV, which limits how well an onset is placed.", "The remaining notes are on the crystal's structure and ground state.", "The ground state's two gaps alone don't show whether spin–orbit coupling has inverted the bands.", "Without spin–orbit coupling, the gap in r²SCAN+rVV10 of a compound of Pb, Bi or Po can be far wider than the real one, as it is in PbTe and Bi₂Te₃.", "With spin–orbit coupling a gap in r²SCAN+rVV10 is usually too narrow, unless the bands are inverted, so it needn't be nearer the real one than the gap without."], "caution": "Some of these results are doubtful; see the notes after them.", "structure": {"cell": {"a": 4.53, "b": 18.094, "c": 7.138}, "sites": [["Sr", "4a", 0, 0.1868, 0], ["Ca", "4a", 0, 0.0203, 0.2969], ["Cd", "4a", 0, 0.4073, 0.1361], ["Bi", "4a", 0, 0.1754, 0.5054], ["As", "4a", 0, 0.4433, 0.5135]], "relaxed_in": "r²SCAN+rVV10", "starting_structure": "a calculated one from the Open Quantum Materials Database"}, "values": {"refractive_index_at_long_wavelengths": 3.39, "electronic_permittivity": 11.5, "refractive_index_at_589_nm": 4.04, "refractive_index_at_589_nm_by_polarisation": {"along a": 3.98, "along b": 4.18, "along c": 3.95}, "birefringence_at_long_wavelengths": 0.155, "birefringence_at_589_nm": 0.229, "abbe_number": null, "onset_of_direct_absorption_at_1_per_μm_eV": 0.83, "onset_above_band_gap_eV": 0.39, "onset_of_direct_absorption_at_10_per_μm_eV": 1.9, "direct_absorption_at_589_nm_per_μm": 14, "efficiency_of_an_ideal_solar_cell_0.5_μm_thick_by_direct_absorption_percent": 10.1}, "ground_state": {"method": "r²SCAN+rVV10", "program": "dft", "energy_above_hull_meV_per_atom": 0, "magnetic_order": "none"}, "notes_on_the_results": {"notes": ["Every transition is moved up by 0.13 eV, which without the coupling would make the least direct gap 0.76 eV, as in HSE06. The coupling narrows r²SCAN's least direct gap by 0.32 eV, to 0.32 eV, which the shift makes 0.45 eV. It narrows r²SCAN's band gap by 0.32 eV, and the same change turns the 0.76 eV in HSE06 into 0.45 eV.", "Direct absorption that is under 1 per μm, but can still matter in a thick piece, begins at the least direct gap of 0.45 eV.", "The polarisations' onsets lie close together: their spread, from where one reaches 1 per μm to where all do, is 0.07 eV.", "Up to 7 eV, the mean ε₂, smoothed by 0.1 eV, has a peak of 17 at 3.1 eV.", "Light of 589 nm lies above the direct gap, so the index there is the real part of a complex one, which we haven't tested and which can change fast with the wavelength. The mean index rises by 0.2838 from 656 to 486 nm, for an Abbe number of 10.7, which doesn't count, since the crystal absorbs at or near those wavelengths.", "Sunlight (AM1.5G) offers 66.8 mA/cm² above the band gap of 0.45 eV, of which a film 500 nm thick on a mirror, with no reflection at its front, absorbs 56.6. With only the radiative loss of a perfect absorber with that gap, a film's efficiency would be 10.1%.", "Without the coupling, by the same functional and shift, absorption would reach 1 per μm at 1.14 eV, which is 0.38 eV above its band gap of 0.76 eV; the spread between polarisations would be 0.24 eV; at 589 nm the absorption would be 11 per μm and the index 3.99; a film's efficiency would be 19.8%.", "The coupling could be strong enough here to have inverted the bands, which this crystal's symmetry wouldn't show. If it has, this isn't an ordinary insulator's spectrum."]}, "run_times": {"this_property": ["r²SCAN single point, 2 runs (10 atoms): 19 s (36 k-points) and 58 s (120 k-points) on 4 vCPUs (Intel Xeon).", "r²SCAN single point with band energies (10 atoms, 120 k-points, bands at 102 k-points): 22 s on 16 vCPUs (Intel Xeon).", "r²SCAN single point with band energies (10 atoms, 120 k-points, bands at 8 k-points): 38 s on 4 vCPUs (Intel Xeon).", "HSE06 single point with band energies (10 atoms, 48 k-points, bands at 2 k-points): 42 s on 16 vCPUs (Intel Xeon).", "r²SCAN+SOC single point with band energies (10 atoms, 48 k-points, with a search for the band edges over many further k-points): 17 s on 16 vCPUs (AMD EPYC).", "r²SCAN+SOC ground state and band symmetries (10 atoms, 144 k-points): 96 s on 16 vCPUs (Intel Xeon).", "r²SCAN+SOC single point with independent-particle optics (10 atoms, 135 k-points, 3,645-point k-mesh for the optics, 284 bands): 25 min on 16 vCPUs (Intel Xeon).", "r²SCAN single point with independent-particle optics (10 atoms, 135 k-points, 3,645-point k-mesh for the optics, 142 bands): 3.3 min on 16 vCPUs (Intel Xeon).", "r²SCAN single point with independent-particle optics (10 atoms, 144 k-points, 142 bands, k·p interpolation between the k-points): 3.9 min on 4 vCPUs (Intel Xeon).", "Together these used 8.8 vCPU-hours."]}}